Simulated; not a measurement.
{"material": "amorphous SiO₂/largely crystalline HfO₂ with an oxide layer of 50% Ba and 50% V", "family": "dipole layers between amorphous silica and largely crystalline hafnia", "design": {"dopant": "Ba", "codopant": "V", "share": 50}, "added_cations_1e14_per_cm2": {"Ba": 3.63, "V": 3.63}, "method": "Learned potentials made this structure. NEP89 quenched the two films, and PET-MAD relaxed them, and then, with every mass set to 25 u, melted the middle of the stack at 5000 K, held it at 3200 K for 4.5 ps, cooled it to 1400 K in 9 ps and then to 100 K, and relaxed it. r²SCAN at 500 eV (PAW, Γ point, dipole correction) then relaxed it for up to 12 steps, towards 0.12 eV/Å. Atoms tagged 0 stayed where the potentials put them, and those tagged 2 moved as one body. The undoped stacks' and crystalline oxides' values were calculated beforehand in the DFT code, with the same PAW files. A threshold shift is the vacuum step of a blank, which is the same stack with a layer of HfO₂, less this stack's.", "check_against_measurements": "This method missed its check: for six elements, differences between mean shifts were 0.32 V off, where 0.25 was allowed and predicting no change gives 0.44. That supports a large change's direction, and not its size. The other quantities are unchecked. No measured shift was compared for Ba. No measured shift was compared for V.", "limits": "There is no silicon channel, gate metal or fixed charge, and the layer was put at the interface by hand. The potentials have no explicit long-range electrostatics. PET-MAD's energies favour large dipoles more than r²SCAN's do, so it probably exaggerates differences between layers. The slab's free faces can set its gap. The melt's height is fixed by an assumed volume for each oxide, which the added thickness mostly repeats.", "note": "This is one small glass. Its step scatters from glass to glass by 0.6 to 1.2 V, depending on the layer, so only the mean of many is a prediction. A state's shares are as the DFT code divides it among the atoms, and another division would give other shares.", "zero_of_the_shifts": "The blank only adds HfO₂ to HfO₂, which should shift nothing, yet its vacuum step lies 0.26 ± 0.05 V from that of the stack with no layer, for an unknown cause. So the zero of these shifts is unsure by about that much, and those from the blank were mostly more negative than the measured ones.", "threshold_shift_of_all_cells_V": {"mean": -0.621, "standard_error": 0.083, "cells": 127, "mean_from_the_stack_with_no_layer": -0.362}, "r2SCAN": {"vacuum_step_hafnia_less_silica_eV": -1.218, "slab_gap_eV": 2.052, "highest_filled_state_shares": {"O": 0.94, "Si": 0.0, "Hf": 0.05, "V": 0.0, "Ba": 0.0}, "lowest_empty_state_shares": {"O": 0.26, "Si": 0.0, "Hf": 0.03, "V": 0.7, "Ba": 0.0}, "threshold_shift_V": 0.127, "largest_force_left_eV_per_angstrom": 0.092, "dopants": {"Ba": {"effective_coordination_number": 5.59, "oxygen_bond_angstrom": 2.727, "share_of_its_oxygens_on_Si": 0.22, "share_of_its_oxygens_on_Hf": 0.89}, "V": {"effective_coordination_number": 4.1, "oxygen_bond_angstrom": 1.758, "share_of_its_oxygens_on_Si": 0.06, "share_of_its_oxygens_on_Hf": 0.83}}, "Si_O_Si_bridges": 45, "oxygens_on_one_Si": 6, "O_O_bonds": 0}, "structure_from_the_learned_potentials": {"cell_angstrom": [10.5, 10.5, 30.0], "elements": "O O O Si O O Si Si O O O O O O Si O O Si Si O O O Si O O Si Si Si Si O O O Si Si O O O O O O O O O Si O Si O O O O O O Si Si Si O Si O Si O Si O O Si O Si Si O O O O O O O Hf Hf O O O Hf O O O Hf O Hf Hf O O O O Hf O Hf O O Hf O Hf O Hf O O Hf O Hf O O O O O O Hf O O O O Hf Hf Hf O O O O O Hf O Hf O O O Hf Hf Hf O O Hf O Hf O O O O O O O O O O O O O V Ba O O V Ba O O O V O Ba Ba V", "tags": "0101010001001100011110011111000000101000011100110011001110000000111100112121111221111222211111112111122221221222211122112221111212112112212211211111111111111111111111", "positions_angstrom": [[1.491, 1.993, 8.88], [2.123, 4.161, 10.322], [9.067, 2.102, 5.374], [5.871, 9.531, 10.637], [9.126, 8.83, 7.531], [2.789, 3.39, 12.88], [10.117, 4.784, 8.255], [3.852, 3.66, 6.543], [1.049, 8.034, 7.598], [5.414, 8.1, 10.109], [8.272, 7.332, 5.531], [5.706, 0.946, 8.101], [7.532, 2.012, 9.944], [0.414, 10.111, 9.103], [5.2, 6.271, 7.157], [8.322, 10.027, 5.336], [3.523, 3.583, 8.103], [0.868, 0.908, 9.923], [2.06, 4.434, 11.934], [0.469, 4.566, 12.279], [9.18, 9.043, 12.217], [2.605, 4.09, 5.63], [10.39, 8.672, 8.534], [2.004, 0.584, 11.093], [10.222, 0.22, 14.12], [8.642, 2.074, 11.145], [8.935, 10.321, 13.25], [9.64, 4.85, 11.404], [1.323, 4.971, 6.005], [8.034, 4.657, 5.728], [4.728, 7.453, 6.151], [4.507, 6.543, 8.605], [7.152, 0.854, 8.852], [3.943, 8.838, 6.447], [2.815, 7.836, 10.351], [4.949, 4.838, 6.453], [9.996, 4.753, 9.831], [9.481, 3.463, 7.551], [6.614, 1.457, 5.655], [8.233, 0.871, 7.633], [0.058, 4.29, 5.265], [7.123, 9.994, 9.706], [3.153, 8.258, 13.054], [4.026, 7.916, 9.28], [1.112, 4.947, 7.633], [1.286, 8.006, 5.986], [10.111, 1.652, 10.626], [3.817, 2.298, 10.353], [4.82, 10.1, 6.02], [6.773, 6.34, 7.418], [8.574, 3.632, 11.693], [9.935, 7.88, 9.862], [9.26, 3.594, 5.934], [5.319, 1.043, 6.51], [2.722, 3.014, 9.363], [2.857, 5.86, 12.118], [3.626, 0.924, 11.211], [9.29, 6.03, 7.616], [9.034, 8.709, 5.907], [0.013, 8.662, 5.257], [8.076, 6.075, 6.534], [2.578, 8.879, 5.597], [1.52, 6.485, 5.508], [8.101, 0.973, 6.01], [6.249, 9.608, 12.16], [2.435, 7.414, 11.877], [9.845, 7.765, 11.483], [0.848, 7.599, 12.051], [3.565, 8.89, 8.026], [4.25, 2.17, 6.114], [4.502, 10.374, 10.368], [8.298, 1.082, 12.367], [6.762, 5.423, 24.036], [7.349, 2.298, 19.254], [4.05, 5.66, 24.136], [4.409, 8.935, 20.526], [2.341, 4.162, 20.869], [6.107, 1.975, 14.662], [5.563, 9.078, 18.555], [4.166, 1.757, 24.176], [8.073, 0.308, 24.178], [5.18, 5.472, 18.21], [7.208, 4.292, 20.88], [1.374, 0.02, 19.222], [5.248, 8.468, 14.47], [6.831, 7.35, 23.35], [1.267, 3.616, 22.567], [5.128, 7.373, 24.569], [10.347, 3.54, 24.155], [4.614, 0.284, 15.592], [5.137, 7.11, 20.21], [9.057, 5.478, 20.351], [4.814, 1.036, 17.898], [5.778, 10.433, 13.877], [8.084, 1.38, 21.819], [8.279, 10.265, 19.324], [9.424, 9.13, 23.971], [2.896, 8.961, 19.098], [3.808, 5.406, 20.29], [0.205, 8.774, 18.754], [9.313, 1.676, 20.197], [7.89, 8.108, 24.743], [8.177, 6.233, 22.205], [9.04, 5.16, 23.73], [5.557, 2.007, 22.743], [3.734, 5.561, 16.7], [2.58, 2.167, 23.094], [4.76, 5.447, 22.321], [2.191, 0.458, 17.42], [2.195, 5.073, 23.573], [2.844, 0.049, 24.335], [8.349, 9.064, 22.261], [6.252, 3.929, 22.588], [10.445, 7.274, 20.964], [10.458, 10.374, 20.869], [3.168, 9.392, 22.043], [10.123, 6.82, 24.216], [4.039, 8.987, 23.805], [9.241, 8.827, 20.419], [6.436, 0.442, 18.972], [4.497, 3.707, 24.65], [5.358, 0.068, 24.296], [7.885, 3.347, 23.634], [5.016, 3.696, 19.971], [2.497, 6.879, 21.05], [1.292, 7.155, 19.372], [10.476, 5.798, 18.876], [9.251, 1.852, 23.512], [9.683, 3.579, 20.033], [0.072, 0.402, 24.123], [5.257, 5.679, 15.223], [3.788, 9.799, 17.218], [6.694, 0.167, 22.67], [6.416, 7.072, 18.505], [2.535, 6.531, 15.148], [2.743, 7.4, 24.031], [1.553, 0.271, 22.602], [7.336, 6.715, 13.991], [1.159, 6.878, 22.824], [5.664, 8.821, 22.402], [0.106, 2.003, 21.995], [10.369, 5.107, 22.136], [0.701, 8.846, 22.939], [5.621, 0.107, 20.737], [7.096, 7.502, 16.619], [10.423, 1.294, 18.552], [6.049, 3.193, 17.207], [8.01, 7.385, 19.661], [7.162, 0.789, 16.893], [4.204, 0.942, 12.733], [2.28, 0.877, 20.683], [2.697, 5.897, 18.532], [6.274, 7.112, 15.106], [1.333, 3.516, 18.415], [4.126, 7.8, 16.614], [7.594, 5.141, 18.652], [5.84, 1.715, 16.393], [5.278, 3.985, 13.191], [2.392, 9.256, 15.475], [7.725, 10.013, 14.327], [9.077, 6.332, 11.74], [3.296, 7.993, 14.87], [2.98, 3.858, 16.369], [9.398, 9.916, 16.541], [2.091, 1.437, 14.493], [6.488, 3.852, 19.076]]}, "structure_after_r2SCAN": {"cell_angstrom": [10.5, 10.5, 30.0], "elements": "O O O Si O O Si Si O O O O O O Si O O Si Si O O O Si O O Si Si Si Si O O O Si Si O O O O O O O O O Si O Si O O O O O O Si Si Si O Si O Si O Si O O Si O Si Si O O O O O O O Hf Hf O O O Hf O O O Hf O Hf Hf O O O O Hf O Hf O O Hf O Hf O Hf O O Hf O Hf O O O O O O Hf O O O O Hf Hf Hf O O O O O Hf O Hf O O O Hf Hf Hf O O Hf O Hf O O O O O O O O O O O O O V Ba O O V Ba O O O V O Ba Ba V", "tags": "0101010001001100011110011111000000101000011100110011001110000000111100112121111221111222211111112111122221221222211122112221111212112112212211211111111111111111111111", "positions_angstrom": [[1.491, 1.993, 8.88], [2.086, 4.174, 10.293], [9.067, 2.102, 5.374], [5.824, 9.531, 10.607], [9.126, 8.83, 7.531], [2.735, 3.386, 12.832], [10.117, 4.784, 8.255], [3.852, 3.66, 6.543], [1.049, 8.034, 7.598], [5.363, 8.083, 10.136], [8.272, 7.332, 5.531], [5.706, 0.946, 8.101], [7.513, 2.031, 9.917], [0.377, 10.128, 9.075], [5.2, 6.271, 7.157], [8.322, 10.027, 5.336], [3.523, 3.583, 8.103], [0.832, 0.915, 9.9], [2.008, 4.441, 11.906], [0.424, 4.587, 12.263], [9.088, 9.037, 12.182], [2.605, 4.09, 5.63], [10.39, 8.672, 8.534], [1.956, 0.558, 11.05], [10.072, 0.209, 14.09], [8.613, 2.086, 11.123], [8.8, 10.313, 13.205], [9.596, 4.863, 11.388], [1.323, 4.971, 6.005], [8.034, 4.657, 5.728], [4.728, 7.453, 6.151], [4.507, 6.543, 8.605], [7.152, 0.854, 8.852], [3.943, 8.838, 6.447], [2.75, 7.822, 10.304], [4.949, 4.838, 6.453], [9.977, 4.759, 9.825], [9.481, 3.463, 7.551], [6.614, 1.457, 5.655], [8.233, 0.871, 7.633], [0.058, 4.29, 5.265], [7.092, 9.988, 9.693], [3.092, 8.268, 12.985], [3.995, 7.908, 9.275], [1.112, 4.947, 7.633], [1.286, 8.006, 5.986], [10.086, 1.662, 10.616], [3.78, 2.295, 10.35], [4.82, 10.1, 6.02], [6.773, 6.34, 7.418], [8.548, 3.636, 11.672], [9.918, 7.88, 9.848], [9.26, 3.594, 5.934], [5.319, 1.043, 6.51], [2.703, 3.022, 9.355], [2.798, 5.865, 12.079], [3.569, 0.897, 11.16], [9.29, 6.03, 7.616], [9.034, 8.709, 5.907], [0.013, 8.662, 5.257], [8.076, 6.075, 6.534], [2.578, 8.879, 5.597], [1.52, 6.485, 5.508], [8.101, 0.973, 6.01], [6.188, 9.631, 12.124], [2.364, 7.412, 11.832], [9.78, 7.771, 11.464], [0.78, 7.599, 12.032], [3.565, 8.89, 8.026], [4.25, 2.17, 6.114], [4.459, 10.37, 10.303], [8.222, 1.093, 12.319], [6.322, 5.437, 23.84], [6.93, 2.308, 19.106], [3.61, 5.674, 23.94], [3.995, 8.96, 20.359], [1.874, 4.176, 20.638], [5.865, 1.937, 14.556], [5.18, 9.097, 18.401], [3.726, 1.772, 23.98], [7.634, 0.323, 23.982], [4.788, 5.385, 18.124], [6.829, 4.312, 20.709], [0.99, 0.037, 19.033], [5.103, 8.413, 14.396], [6.391, 7.365, 23.154], [0.828, 3.63, 22.371], [4.688, 7.387, 24.373], [9.908, 3.555, 23.96], [4.306, 0.258, 15.458], [4.691, 7.123, 20.022], [8.652, 5.505, 20.164], [4.424, 1.042, 17.75], [5.595, 10.39, 13.832], [7.657, 1.383, 21.622], [7.895, 10.285, 19.16], [8.984, 9.145, 23.775], [2.497, 8.963, 18.91], [3.373, 5.392, 20.11], [-0.19, 8.785, 18.592], [8.904, 1.696, 20.016], [7.45, 8.123, 24.547], [7.737, 6.247, 22.009], [8.6, 5.174, 23.534], [5.117, 2.021, 22.547], [3.409, 5.464, 16.544], [2.14, 2.181, 22.898], [4.32, 5.461, 22.125], [1.824, 0.444, 17.22], [1.756, 5.087, 23.377], [2.405, 0.064, 24.139], [7.909, 9.078, 22.065], [5.812, 3.943, 22.392], [10.025, 7.276, 20.77], [10.068, 10.386, 20.684], [2.719, 9.387, 21.848], [9.683, 6.834, 24.02], [3.599, 9.001, 23.61], [8.842, 8.842, 20.246], [6.055, 0.452, 18.829], [4.057, 3.722, 24.454], [4.918, 0.082, 24.1], [7.445, 3.361, 23.438], [4.622, 3.693, 19.927], [2.061, 6.864, 20.861], [0.886, 7.158, 19.181], [10.053, 5.834, 18.668], [8.811, 1.866, 23.317], [9.253, 3.601, 19.815], [-0.368, 0.417, 23.927], [4.992, 5.619, 15.126], [3.448, 9.796, 17.088], [6.254, 0.181, 22.474], [5.993, 7.066, 18.363], [2.284, 6.492, 15.008], [2.303, 7.415, 23.836], [1.113, 0.285, 22.406], [7.14, 6.579, 13.922], [0.72, 6.892, 22.628], [5.224, 8.836, 22.207], [-0.334, 2.027, 21.793], [9.927, 5.114, 21.936], [0.262, 8.861, 22.743], [5.192, 0.134, 20.568], [6.822, 7.448, 16.524], [10.034, 1.31, 18.373], [5.664, 3.192, 17.07], [7.589, 7.417, 19.482], [6.806, 0.781, 16.789], [4.096, 0.888, 12.683], [1.884, 0.891, 20.49], [2.3, 5.907, 18.305], [6.058, 7.018, 15.009], [0.827, 3.57, 18.17], [3.908, 7.761, 16.499], [7.167, 5.161, 18.49], [5.492, 1.712, 16.273], [5.219, 3.972, 13.044], [2.146, 9.185, 15.351], [7.572, 10.018, 14.259], [9.015, 6.337, 11.711], [3.104, 7.942, 14.801], [2.657, 3.775, 16.222], [9.074, 9.914, 16.459], [1.916, 1.442, 14.454], [6.072, 3.88, 18.97]]}, "run_times": ["melt and quench of 2 cells with the learned potential PET-MAD, 64 runs (166 atoms): 2,913 to 5,235 s each on 4 vCPUs (AMD EPYC, Intel Xeon).", "r²SCAN relaxation, 128 runs (166 atoms): 122 to 1,188 s each on 16 vCPUs (AMD EPYC, Intel Xeon).", "HSE06 single point, 4 runs (166 atoms): 581 to 1,053 s each on 16 vCPUs (AMD EPYC)."]}